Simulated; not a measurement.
{"formula": "CrNiSb2", "space_group": "P-3m1", "property": "orbital make-up of the electronic states", "method": {"name": "r²SCAN, with Löwdin's projections of the states", "program": "our DFT code", "known_error": "In our tests on 61 crystals, our DFT code and VASP agreed within 0.05 eV on a centre and 1 point on a share nine times in ten, but another choice of orbitals often changes a share by 10 to 60% of itself, and typically moves a centre by 0.1 eV, or by 0.3 for an early metal's d and 0.7 for a metal's p."}, "notes": ["Our DFT code projects the states on free atoms' orbitals, made orthogonal by Löwdin's method, and our own script averages over energy, so counts and shares are approximate.", "A shell's centre is the mean energy of the middle 80% of its filled states, over all its element's atoms, and its marks are the means around their 10% and 90% points. Its count includes its share of the bonds, so a formally empty shell has one too.", "Energies are from the Fermi level, and states are counted down to −12 eV, or −17 for Cr 3d, Sb 5s and Sb 5p. A shell may have gaps between its marks, so its centre is a mean and needn't be a level. Weight in a distant band can pull a mark far out, and the centre too.", "Densities of states are of both spins, and are converged to about 5%, except beside narrow peaks and in dips. Those at the Fermi level are averaged over about 0.1 eV, so beside a steep edge they take in its tail.", "The rest of the states lies in shells that aren't named, such as most elements' outer s, or in no orbital, as between the atoms. Most metals' empty p shells aren't projected on, so their neighbours' counts and shares take in part of that weight.", "These states are calculated without spin–orbit coupling, which would split Sb 5p.", "The remaining notes are on the crystal's structure and ground state.", "r²SCAN puts the magnetic metals Cr, Fe and Co too low in energy beside many of their compounds, so one that has been made can seem unstable, most of all where that element is among its competing phases.", "r²SCAN can give a metal moments that are too large, or that the real one lacks, and can choose the wrong order."], "structure": {"cell": {"a": 4.026, "c": 5.478}, "sites": [["Cr", "1a", 0, 0, 0], ["Ni", "1b", 0, 0, 0.5], ["Sb", "2d", "1/3", "2/3", 0.2815]], "relaxed_in": "r²SCAN", "starting_structure": "a calculated one from the Alexandria database"}, "values": {"filled_shells": {"Cr 3d": {"electrons_per_atom": 5.0, "centre_eV": -2.07, "lower_mark_eV": -4.3, "upper_mark_eV": -0.8}, "Ni 3d": {"electrons_per_atom": 8.9, "centre_eV": -2.47, "lower_mark_eV": -3.8, "upper_mark_eV": -1.3}, "Sb 5s": {"electrons_per_atom": 1.7, "centre_eV": -9.93, "lower_mark_eV": -11.7, "upper_mark_eV": -5.5}, "Sb 5p": {"electrons_per_atom": 3.5, "centre_eV": -3.69, "lower_mark_eV": -6.5, "upper_mark_eV": -1.2}}, "states_at_the_fermi_level_per_eV_per_atom": 0.45, "mean_states_per_eV_per_atom_in_ranges_from_the_fermi_level": {"−1.5 to 0 eV": 0.63, "−0.3 to 0 eV": 0.42, "0 to 0.3 eV": 0.56, "0 to 1.5 eV": 0.46}, "shares_at_the_fermi_level_percent": {"Sb 5p": 32, "Ni 3d": 28, "Cr 3d": 26, "Sb 5s": 8, "the rest": 6}, "states_at_the_fermi_level_per_eV_per_atom_of_its_element": {"Cr 3d": 0.47, "Ni 3d": 0.5, "Sb 5s": 0.075, "Sb 5p": 0.28}}, "ground_state": {"method": "r²SCAN", "program": "our DFT code", "energy_above_hull_meV_per_atom": 44, "magnetic_order": "antiferromagnetic"}, "notes_on_the_results": {"notes": ["Within 1.5 eV of the Fermi level the density of states, per eV and atom and averaged over about 0.1 eV, is highest (1.62) at the lower end of that range. Within 1.5 eV of the Fermi level it is lowest (0.25) at +1.40 eV."]}, "run_times": {"this_property": ["Our DFT code, r²SCAN single point with density of states (8 atoms, 400 k-points, 2,166-point k-mesh for the density of states, spin-polarised): 30 s on 16 vCPUs (Intel Xeon)."]}}